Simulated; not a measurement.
{"formula": "Ca5(PO4)3Br", "space_group": "P6_3/m", "property": "dielectric response", "method": {"name": "r²SCAN perturbation theory, at 0 K", "program": "dft", "known_error": "In our tests against measurements, in r²SCAN, electronic permittivities of main-group and closed-shell compounds were typically 4% too high (65 crystals), and static ones under 20 were 4% off (85, mostly measured at room temperature)."}, "notes": ["The indices and the reflectance, at normal incidence, hold well below the gap and above the vibrations, and the polarisability is by Clausius and Mossotti's relation. A single permittivity is a mean over directions, and the single index and the reflectance follow from the mean electronic permittivity. The principal indices are listed lowest first, and the birefringence is their spread.", "Tensors have x along a and y in the plane of a and b, and a Born tensor is that of the atom at its site's listed position, with a row for each direction of the field. An element's sites are numbered in the structure's order.", "The listed frequencies are harmonic, at Γ and transverse, with each degenerate set given once. Stability away from Γ wasn't calculated.", "The remaining notes are on the crystal's structure and ground state.", "The gap in r²SCAN is typically 20 to 30% too narrow, by our tests."], "values": {"static_permittivity": 9.98, "electronic_permittivity": 2.94, "ionic_permittivity": 7.04, "refractive_index": 1.71, "principal_refractive_indices": [1.71, 1.71, 1.725], "birefringence": 0.015, "reflectance_below_the_gap": 0.069, "electronic_polarisability_Å3_per_formula_unit": 26.1, "static_permittivity_tensor": [[11.0, 0, 0], [0, 11.0, 0], [0, 0, 7.93]], "electronic_permittivity_tensor": [[2.92, 0, 0], [0, 2.92, 0], [0, 0, 2.97]], "born_charges_e": [{"site": "Ca1", "mean": 2.47, "tensor": [[2.46, -0.05, 0], [0.05, 2.46, 0], [0, 0, 2.49]]}, {"site": "Ca2", "mean": 2.5, "tensor": [[2.63, 0.05, 0], [0.02, 2.28, 0], [0, 0, 2.59]]}, {"site": "P", "mean": 3.38, "tensor": [[3.41, -0.05, 0], [-0.18, 3.46, 0], [0, 0, 3.27]]}, {"site": "O1", "mean": -1.79, "tensor": [[-2.6, -0.39, 0], [-0.39, -1.33, 0], [0, 0, -1.43]]}, {"site": "O2", "mean": -1.83, "tensor": [[-2.33, 0.4, 0], [0.4, -1.82, 0], [0, 0, -1.34]]}, {"site": "O3", "mean": -1.77, "tensor": [[-1.59, 0.18, 0.25], [0.24, -1.57, -0.4], [0.26, -0.36, -2.14]]}, {"site": "Br", "mean": -1.14, "tensor": [[-1.0, 0.03, 0], [-0.03, -1.0, 0], [0, 0, -1.42]]}], "infrared_active_frequencies_cm-1": [42, 84, 141, 145, 171, 179, 219, 229, 262, 265, 301, 459, 464, 547, 553, 598, 950, 1015, 1016, 1073], "permittivity_that_each_adds": [0.08, 0.85, 1.87, 0.2, 0.23, 0.16, 1.19, 0.37, 0.82, 0.14, 0.43, 0.01, 0.02, 0.09, 0.04, 0.09, 0.0, 0.15, 0.25, 0.06], "other_optical_frequencies_cm-1": [71, 85, 96, 116, 118, 119, 129, 131, 134, 138, 151, 156, 161, 171, 179, 193, 194, 196, 204, 204, 221, 223, 227, 227, 243, 246, 263, 265, 271, 276, 280, 281, 283, 306, 324, 413, 415, 430, 439, 450, 479, 548, 556, 561, 570, 583, 596, 609, 613, 615, 947, 948, 953, 994, 1010, 1015, 1026, 1027, 1048, 1058, 1083, 1141], "highest_polar_longitudinal_frequency_cm-1": 1122}, "measured": ["Measured: refractive index 1.682 (apatite, at 589 nm, in the basal plane).", "Measured: refractive index 1.694 (apatite, at 589 nm, along c)."], "structure": {"cell": {"a": 9.811, "c": 6.688}, "sites": [["Ca", "4f", "1/3", "2/3", 0.0055], ["Ca", "6h", 0.2706, 0.0207, 0.25], ["P", "6h", 0.4147, 0.3806, 0.25], ["O", "6h", 0.1422, 0.6404, 0.25], ["O", "6h", 0.5368, 0.1343, 0.25], ["O", "12i", 0.0852, 0.3583, 0.5642], ["Br", "2b", 0, 0, 0]], "relaxed_in": "r²SCAN", "starting_structure": "a calculated one from the Materials Cloud three-dimensional crystals database, as copied in the data set Massive Atomic Diversity"}, "ground_state": {"method": "r²SCAN", "program": "dft", "energy_above_hull_meV_per_atom": 0, "magnetic_order": "none"}, "notes_on_the_results": {"notes": ["Of the 7.04 that the ions add to the mean permittivity, 1.87 comes from the vibration at 141 cm⁻¹ (kinetic energy 48% Ca and 39% O), 1.19 from that at 219 cm⁻¹ (48% O, 36% Ca and 15% P) and 0.85 from that at 84 cm⁻¹ (37% Br, 30% Ca and 27% O). The polar vibrations' mean frequency, weighted by what each adds and taken over inverse squares, is 155 cm⁻¹. That leaves out those under 84 cm⁻¹, which together add only 0.08.", "The lowest optical vibration's kinetic energy is 80% Br and 13% O, and the highest one's 56% O and 44% P.", "The structure's symmetry forbids piezoelectricity."]}, "run_times": {"this_property": ["r²SCAN DFPT Γ-point phonons, permittivity and Born charges with their ground state (42 atoms, 36 k-points, further k-points of its own for the field's response): 2.6 min on 16 vCPUs (AMD EPYC)."]}}